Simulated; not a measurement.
{"formula": "RbGa2I8", "space_group": "C2/m", "property": "magnetic ground state among collinear orders", "method": {"name": "r²SCAN+rVV10", "program": "our DFT code", "known_error": "On insulators without a U in our tests, it told rightly whether a magnet has a net moment or is an antiferromagnet in 124 of 135, missed measured ordered moments by 0.4 μB on average, and gave an order to 9 of 22 that really have none. Its competing phases and elements may have used any of our builds. Put on one zero, their energies agreed within 0.13 meV per atom in nine of ten, but about one magnetic run in fifty ended in another state."}, "notes": ["The moments are spins alone, and a site's is that within a sphere whose radius is about 0.4 of its atom's shortest bond.", "A label such as I2 counts that element's sites, in the structure's order.", "The values with spin–orbit coupling rest on a further run, with no atom moved and the spins started along c. All the others leave it out."], "caution": "Some of these results are doubtful; see the notes after them.", "structure": {"cell": {"a": 14.343, "b": 12.134, "c": 7.015, "beta": 115.54}, "sites": [["Rb", "2a", 0, 0, 0], ["Ga", "4i", 0.2357, 0, 0.7552], ["I", "4i", 0.2751, 0, 0.4337], ["I", "4i", 0.415, 0, 0.0979], ["I", "8j", 0.1373, 0.1718, 0.7642]], "relaxed_in": "r²SCAN+rVV10", "starting_structure": "a calculated one from the Alexandria database"}, "values": {"magnetic_order": "antiferromagnetic", "kind_of_order_is_decided_in_this_method": true, "net_moment_μB_per_formula_unit": 0.0, "site_moments_μB": {"I2": [0.24, -0.24]}, "with_spin_orbit": {"sizes_of_spin_moments_μB": {"I": {"from": 0.0, "to": 0.22}}}, "without_it_on_the_same_k_points": {"sizes_of_spin_moments_μB": {"I": {"from": 0.0, "to": 0.24}}}, "list_of_orders": [{"order": "the ground state's order (spins opposed in all of the I2–I2 pairs at 5.15 Å and none at 7.44 Å)", "energy_meV_per_magnetic_atom": -2.9}, {"order": "spins opposed in all of the I2–I2 pairs at 5.15 Å and half at 7.44 Å", "energy_meV_per_magnetic_atom": -2.8}, {"order": "spins opposed in all of the I2–I2 pairs at 5.15 Å and all at 7.44 Å", "energy_meV_per_magnetic_atom": -2.6}, {"order": "spins opposed in none of the I2–I2 pairs at 5.15 Å and half at 7.44 Å", "energy_meV_per_magnetic_atom": -0.7}, {"order": "parallel spins", "energy_meV_per_magnetic_atom": 0}]}, "ground_state": {"method": "r²SCAN+rVV10", "program": "our DFT code", "energy_above_hull_meV_per_atom": 105}, "repeats": [{"of": "relaxation and ground state", "report": ["VASP relaxed RbGa₂I₈ again in r²SCAN+rVV10, from our DFT code's structure but with its own starting spins, with VASP's own PAW files and energies of the elements. Our DFT code's values are in brackets.", "It has space group C2/m, with a = 14.376 Å (14.343 Å), b = 12.164 Å (12.134 Å), c = 7.056 Å (7.015 Å), β = 115.39° (115.54°), and no atom shifted by more than 0.034 Å within the cell.", "Formation energy: −0.636 eV per atom (−0.637).", "Volume: 50.67 Å³ per atom (50.07).", "Gap: 0.17 eV (0.25).", "Net moment: 1.00 μB per formula unit (0.00).", "Largest site moment: 0.25 μB (0.24).", "Magnetism: undecided, since the lowest states are too close to rank with confidence. One has opposed spins and no net moment, and the results here are for another, which is ferromagnetic, with a net moment of 1.00 μB per formula unit (μ₀M = 0.021 T). The moments within atomic spheres, whose radii are about 0.4 of each atom's shortest bond and so grow with it, are I2 0.25 μB.", "No state is clearly lower than this one, of those found from 13 collinear starts. On the structure relaxed from parallel spins, rougher runs with fewer k-points give the states these energies in meV per magnetic atom, by the share of I2–I2 pairs that are opposed: all at 5.19 Å and all at 7.45 Å, −3.6; all at 5.19 Å and none at 7.45 Å, −3.2; all at 5.19 Å and half at 7.45 Å, −2.8; none at 5.19 Å and half at 7.45 Å, −0.5; parallel, 0. With each relaxed and with the full k-points, the best other state lies 2.8 meV per magnetic atom lower. That is within these runs' error, and here parallel spins are shown. The gap depends on the order: in r²SCAN+rVV10 and on the same k-points, the other state, with opposed spins and no net moment, has a gap that is 0.11 eV wider. The list leaves out further states, from +0.2 up. The atoms that count as magnetic here are 1/4 of the I."], "run_times": {"this_calculation": ["VASP, r²SCAN+rVV10 single point, 2 runs (11 atoms, light settings): 6.4 min (18 k-points) and 55 min (12 k-points, spin-polarised) on 4 vCPUs (Intel Xeon).", "VASP, r²SCAN+rVV10 single point, 16 runs (spin-polarised, light settings): from 4.5 min (11 atoms, 24 k-points) to 66 min (22 atoms, 12 k-points) on 16 vCPUs, summing to 5.1 h.", "The learned potential PET-OMat, finite-difference Hessian to precondition DFT's relaxation, 3 runs: from 7 s (11 atoms) to 12 s (22 atoms) on 4 vCPUs (AMD EPYC), summing to 30 s.", "VASP, r²SCAN+rVV10 relaxation (11 atoms, 24 k-points, spin-polarised, 8 steps): 42 min on 16 vCPUs (AMD EPYC).", "VASP, r²SCAN+rVV10 relaxation, 3 runs (spin-polarised): from 11 min (11 atoms, 54 k-points, 3 steps) to 69 min (22 atoms, 3×3×3 k-mesh, 4 steps) on 32 vCPUs, summing to 95 min.", "VASP, r²SCAN+rVV10 single point with band energies (11 atoms, 54 k-points, bands at 200 k-points, spin-polarised): 31 min on 16 vCPUs (AMD EPYC).", "Together these used 156 vCPU-hours."]}}], "notes_on_the_results": {"notes": ["By their coarse meshes of k-points, the list's energies can be several meV off.", "The crystal's relaxation moved far from the starting structure.", "Spins are parallel out to 3.27 Å, and opposed in all of the I2–I2 pairs at 5.09 Å and in all at 7.02 Å. The spins form (001) layers 1.2 to 5.1 Å apart, two up and two down.", "This is the lowest state found from 18 collinear starts. The list's distances and energies, per magnetic atom, are from rougher runs with fewer k-points, on the structure relaxed from parallel spins. With the two compared states relaxed and with the full k-points, this state lies 3.0 meV per magnetic atom below parallel spins. The list leaves out further states, from +0.1 up. The atoms that count as magnetic here are 1/4 of the I.", "The ground state's band edges weren't searched for again with spin–orbit coupling, so its gap with that may be too wide.", "In r²SCAN+rVV10, a gap as narrow as this crystal's is often half the real one, or less."]}}